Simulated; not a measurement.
{"formula": "LaNiRhAsP", "space_group": "P4/nmm", "property": "magnetic ground state among collinear orders", "method": {"name": "r²SCAN", "program": "dft", "known_error": "On metals with no moment on V to Ni or in an f shell in our tests, it told rightly whether a magnet has a net moment or is an antiferromagnet in 4 of 7, gave moments to 7 of 18 that have no magnetic order, and made weak magnets' moments several times too large. Its competing phases and elements may have used any of our builds. Put on one zero, their energies agreed within 0.13 meV per atom in nine of ten, but about one magnetic run in fifty ended in another state."}, "notes": ["The moments are spins alone, and a site's is that within a sphere whose radius is about 0.4 of its atom's shortest bond."], "caution": "Some of these results are doubtful; see the notes after them.", "values": {"magnetic_order": "antiferromagnetic", "kind_of_order_is_decided_in_this_method": false, "net_moment_μB_per_formula_unit": 0.0, "site_moments_μB": {"Rh": [0.29, -0.29]}, "list_of_orders": [{"order": "the ground state's order (spins opposed in none of the Rh–Rh pairs at 2.96 Å and all at 9.56 Å)", "energy_meV_per_magnetic_atom": -1.1}, {"order": "parallel spins", "energy_meV_per_magnetic_atom": 0}, {"order": "spins opposed in half of the Rh–Rh pairs at 2.96 Å and all at 9.56 Å (0.2 μB on Rh)", "energy_meV_per_magnetic_atom": 1.0}, {"order": "spins opposed in half of the Rh–Rh pairs at 2.96 Å and none at 9.56 Å (0.2 μB on Rh)", "energy_meV_per_magnetic_atom": 1.0}]}, "structure": {"origin_choice": 2, "cell": {"a": 4.193, "c": 9.564}, "sites": [["La", "2c", 0.25, 0.25, 0.2525], ["Ni", "2c", 0.25, 0.25, 0.6234], ["Rh", "2a", 0.75, 0.25, 0], ["As", "2b", 0.75, 0.25, 0.5], ["P", "2c", 0.25, 0.25, 0.8629]], "relaxed_in": "r²SCAN", "starting_structure": "a calculated one from the Open Quantum Materials Database"}, "ground_state": {"method": "r²SCAN", "program": "dft", "energy_above_hull_meV_per_atom": 86}, "notes_on_the_results": {"notes": ["By their coarse meshes of k-points, the list's energies can be several meV off.", "The magnetic order is undecided, since the lowest states are too close to rank with confidence. The values are for one of them. Spins are parallel out to 9.38 Å, and opposed in all of the Rh–Rh pairs at 9.56 Å and in all at 10.01 Å. The spins form alternating (001) layers, 9.6 Å apart. DFT often gives a metal weak moments that the real one lacks, so this one's may not be real.", "This is the lowest state found from ten collinear starts. The list's distances and energies, per Rh, are from rougher runs with fewer k-points, on the structure relaxed from parallel spins. With the full k-points, and relaxed only where that promised a gain, this state lies 0.3 meV per Rh below parallel spins. Relaxing this order promised next to no gain, so its structure is the one to which the parallel start relaxed. The list leaves out further states, from +1.6 up."]}}